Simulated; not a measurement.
{"formula": "Ra2CuO3", "space_group": "Immm", "property": "a calculation that gave no result", "of": {"calculation": "magnetocrystalline anisotropy", "settings": {"functional": "r2SCAN", "self-consistent": false}}, "method": {"name": "magnetocrystalline anisotropy, for the crystal as relaxed in r²SCAN+U (U = 3 eV on Cu)", "program": "dft"}, "notes": ["The remaining notes are on the crystal's structure and ground state.", "Nearly all the compounds of Ra from which the hull is built are copies of like elements' compounds, so a missing competing phase is likelier than usual.", "In our tests on ten oxides and oxychlorides of divalent Cu, the gap in r²SCAN with a U missed measured ones by 0.4 eV on average, and was from 1.0 too narrow to 0.4 too wide.", "r²SCAN+U can choose the wrong magnetic order, or give one to a crystal that really has none."], "structure": {"cell": {"a": 3.919, "b": 4.202, "c": 13.456}, "sites": [["Ra", "4i", 0, 0, 0.3549], ["Cu", "2a", 0, 0, 0], ["O", "2d", 0.5, 0, 0.5], ["O", "4i", 0, 0, 0.1434]], "relaxed_in": "r²SCAN+U (U = 3 eV on Cu)", "starting_structure": "a guess, made by putting other elements into another crystal's structure, with its cell estimated from like compounds, by learned potentials and a fit to DFT's volumes"}, "ground_state": {"method": "r²SCAN+U", "program": "dft", "energy_above_hull_meV_per_atom": 0, "magnetic_order": "antiferromagnetic"}, "notes_on_the_results": {"notes": ["The anisotropy is not settled, since second variation couldn't be solved, and self-consistent runs alone aren't made for an order of so low a symmetry. The finest k-mesh has 90 points, with a smearing of 0.05 eV."]}, "run_times": {"this_calculation": ["r²SCAN single point with force-theorem magnetic anisotropy, stopped by an error (12 atoms, 48 k-points, spin-polarised): 31 s on 16 vCPUs (Intel Xeon).", "r²SCAN single point, 2 runs (12 atoms, spin-polarised): 68 s (48 k-points) and 78 s (90 k-points) on 4 vCPUs (Intel Xeon).", "pymatgen, Ewald sums of magnetic dipoles: 1 s on 4 vCPUs (AMD EPYC).", "Together these used 18 vCPU-minutes."]}}